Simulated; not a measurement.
{"material": "amorphous Fe₄₈Co₂₂Si₁₉B₁₁", "nominal_atomic_percent": {"B": 11.0, "Co": 22.0, "Fe": 48.0, "Si": 19.0}, "how_its_cells_were_made": "The learned potential PET-OMat-S 1.0 cooled 4 melts of about 100 atoms (starting temperature 2500 to 3100 K) at 68 to 84 K/ps, with its pressure corrected to DFT's, to 45% of their starting temperature, and then to 300 K in a few ps. VASP, in r²SCAN at one k-point, with collinear spin from a ferromagnetic start, then relaxed each glass's atoms and volume at 0 K. So fast a quench leaves more disorder than a real glass has, and the composition may really crystallise or unmix.", "cell": "Number 1 of 4. One cell's values scatter about the glass's.", "atoms_in_the_cell": {"B": 11, "Co": 21, "Fe": 47, "Si": 19}, "structure": {"method": "A learned potential's quench, relaxed in r²SCAN by VASP.", "cubic_cell_side_angstrom": 10.204, "positions_angstrom": {"B": [[3.89, 6.63, 0.27], [4.33, 1.07, 1.0], [5.3, 7.18, 3.4], [1.12, 3.96, 3.94], [6.64, 3.48, 8.55], [5.85, 1.88, 8.5], [5.82, 4.43, 1.25], [4.92, 3.33, 2.36], [0.88, 8.68, 8.85], [1.21, 8.89, 7.14], [2.36, 7.7, 4.21]], "Co": [[9.98, 10.19, 7.99], [0.61, 9.88, 0.26], [6.79, 8.94, 0.27], [8.89, 3.09, 5.64], [1.17, 3.75, 5.84], [4.25, 8.91, 3.82], [5.74, 5.42, 9.51], [9.72, 5.1, 4.12], [7.99, 1.75, 8.74], [8.21, 0.79, 6.34], [6.87, 3.04, 2.43], [2.81, 8.6, 5.99], [0.16, 8.98, 5.48], [8.45, 6.94, 5.52], [1.21, 6.52, 5.6], [8.8, 3.71, 8.09], [4.78, 7.91, 9.26], [8.54, 5.91, 8.67], [8.9, 8.54, 1.71], [2.6, 10.14, 2.04], [9.89, 4.5, 0.02]], "Fe": [[6.15, 7.47, 5.33], [3.39, 5.18, 8.98], [1.6, 6.04, 3.21], [1.74, 1.94, 3.88], [6.8, 7.44, 8.04], [9.52, 2.6, 3.37], [6.97, 5.08, 7.07], [2.65, 8.47, 0.03], [5.1, 4.66, 5.6], [3.8, 6.5, 4.78], [2.36, 7.22, 8.09], [8.2, 9.28, 4.32], [7.5, 4.04, 0.08], [5.16, 2.67, 4.34], [4.69, 0.24, 9.31], [6.45, 1.38, 0.37], [2.4, 2.64, 8.03], [4.68, 9.26, 1.25], [7.37, 4.5, 4.59], [1.89, 6.02, 0.63], [6.08, 10.18, 5.3], [5.32, 0.89, 2.78], [2.62, 9.89, 8.25], [10.13, 10.17, 2.87], [5.67, 6.8, 1.34], [7.56, 6.69, 3.15], [4.45, 1.1, 7.01], [4.59, 2.94, 10.05], [7.7, 0.53, 2.37], [9.76, 6.32, 1.74], [6.61, 2.53, 6.56], [2.59, 1.21, 10.07], [8.82, 8.41, 9.2], [10.04, 7.37, 7.44], [8.9, 2.34, 1.05], [3.43, 7.23, 2.31], [5.46, 5.19, 3.25], [0.26, 2.16, 9.49], [1.86, 0.87, 6.24], [6.76, 10.04, 8.18], [4.73, 3.66, 7.7], [3.21, 4.26, 3.76], [4.73, 6.43, 7.23], [3.14, 2.46, 1.99], [0.87, 3.97, 2.01], [0.95, 4.88, 8.25], [3.78, 4.81, 1.34]], "Si": [[2.82, 5.14, 6.64], [9.51, 5.16, 6.45], [3.83, 0.75, 4.7], [8.57, 4.47, 2.21], [1.12, 8.17, 1.82], [7.77, 6.75, 0.42], [0.02, 2.16, 7.21], [1.86, 9.74, 4.15], [0.95, 1.62, 1.6], [9.99, 1.0, 5.01], [8.6, 0.21, 0.09], [3.28, 2.85, 5.78], [2.11, 3.63, 10.2], [4.81, 8.89, 7.16], [6.44, 8.82, 2.82], [9.86, 7.49, 3.79], [7.41, 1.83, 4.36], [0.22, 6.81, 9.66], [8.25, 8.83, 6.75]]}}, "density": {"method": "The volume that VASP's r²SCAN gave after the learned potential's quench.", "known_error": "Against 31 measured amorphous metals it was 3% high on average, and its root-mean-square error in a change was 9%.", "g_per_cm3": 7.06}}